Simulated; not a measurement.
{"formula": "Pd6Cu5Al", "space_group": "Cmmm", "property": "relaxed structure and formation energy", "method": {"name": "r²SCAN", "program": "dft", "known_error": "On alloys and other crystals with few anions or none in our tests, it missed measured formation enthalpies by 0.05 eV per atom and volumes by 1.5% on average. Its competing phases and elements may have used any of our builds. Put on one zero, their energies agreed within 0.13 meV per atom in nine of ten, but about one magnetic run in fifty ended in another state."}, "notes": ["A learned potential took the relaxation's first steps, and DFT finished it. No distortion of lower symmetry was looked for, except any that an order of spins or orbitals brings, so the crystal may be unstable against one.", "The hull is built from a list of measured and predicted phases of these elements, in the same method. Most of those were relaxed by a learned potential and then loosely by DFT, which in a few left the potential's cell as it was.", "In our tests the cohesive energies of 22 transition metals missed by 0.4 eV per atom on average, and a compound carries its elements' errors in proportion.", "The states at the Fermi level are averaged over about 0.1 eV.", "A label such as Pd1 counts that element's sites, in the structure's order.", "The formation energy is relative to fcc Pd (ferromagnetic in r²SCAN, unlike the real metal; the moments lower that metal by about 10 meV per Pd atom), fcc Cu and fcc Al.", "Our list of phases has no other structure of this formula, so none was compared."], "structure": {"cell": {"a": 4.218, "b": 12.655, "c": 5.978}, "sites": [["Pd", "4k", 0, 0, 0.2549], ["Pd", "8n", 0, 0.3355, 0.2509], ["Cu", "2b", 0.5, 0, 0], ["Cu", "4i", 0, 0.1667, 0], ["Cu", "4j", 0, 0.1701, 0.5], ["Al", "2c", 0.5, 0, 0.5]], "relaxed_in": "r²SCAN", "before_relaxation": {"source": "a calculated one from the Open Quantum Materials Database", "space_group": "Cmmm", "cell": {"a": 4.267, "b": 12.799, "c": 6.065}, "sites": [["Pd", "4k", 0, 0, 0.2557], ["Pd", "8n", 0, 0.3358, 0.2514], ["Cu", "2b", 0.5, 0, 0], ["Cu", "4i", 0, 0.1669, 0], ["Cu", "4j", 0, 0.1703, 0.5], ["Al", "2c", 0.5, 0, 0.5]]}}, "values": {"formation_energy_eV_per_atom": -0.337, "energy_above_hull_meV_per_atom": 0, "cohesive_energy_eV_per_atom": 4.31, "band_gap_eV": 0.0, "states_at_fermi_level_per_eV_per_atom": 0.23, "unenhanced_sommerfeld_coefficient_mJ_per_K2_per_mol_of_atoms": 0.55, "density_g_per_cm3": 10.23, "volume_Å3_per_atom": 13.29, "magnetic_order": "none", "dimensions_of_bonding": 3, "is_polar": false, "nearest_neighbours_Å": {"Pd–Al": 2.56, "Pd–Cu": 2.57}, "neighbours": {"Pd1": "2 Al at 2.57 Å, 6 Cu at 2.60 Å and 6 Pd (1 at 2.93, 4 at 2.96 and 1 at 3.05 Å)", "Pd2": "1 Al at 2.56 Å, 7 Cu at 2.57 to 2.61 Å and 6 Pd at 2.96 to 3.02 Å", "Cu1": "8 Pd (4 at 2.57 and 4 at 2.60 Å), 4 Cu at 2.98 Å and 2 Al at 2.99 Å", "Cu2": "8 Pd (4 at 2.59, 2 at 2.60 and 2 at 2.61 Å) and 6 Cu (4 at 2.98 and 2 at 2.99 Å)", "Cu3": "8 Pd (2 at 2.57, 4 at 2.58 and 2 at 2.60 Å), 4 Cu (2 at 2.92 and 2 at 2.99 Å) and 2 Al at 3.01 Å", "Al": "8 Pd (4 at 2.56 and 4 at 2.57 Å) and 6 Cu (2 at 2.99 and 4 at 3.01 Å)"}, "lowest_mixture_of_other_formulas": [{"formula": "Pd4Cu3Al", "space_group": "I4/mmm", "share_of_atoms": 0.667, "formation_energy_eV_per_atom": -0.424, "structure_is_from": "Alexandria"}, {"formula": "PdCu", "space_group": "Pm-3m", "share_of_atoms": 0.333, "formation_energy_eV_per_atom": -0.124, "structure_is_from": "the Materials Project"}], "energy_above_that_mixture_meV_per_atom": -13}, "notes_on_the_results": {"notes": ["The relaxed crystal is itself among the listed phases, one from OQMD.", "No lower state came from starting with parallel spins."]}, "run_times": {"relaxation_and_ground_state": ["The learned potential PET-MAD, first guess at the structure, which DFT may not use (12 atoms): 15 s on 4 vCPUs (AMD EPYC).", "r²SCAN single point, 5 runs (12 atoms): from 11 s (192 k-points, light settings) to 24 s (540 k-points) on 4 vCPUs (AMD EPYC), summing to 94 s.", "r²SCAN relaxation, 2 runs (12 atoms): 15 s (270 k-points, 6 steps) and 15 s (540 k-points, 4 steps) on 16 vCPUs (AMD EPYC).", "r²SCAN single point with band energies (12 atoms, 320 k-points, bands at 244 k-points): 21 s on 16 vCPUs (AMD EPYC).", "Together these used 21 vCPU-minutes."]}}